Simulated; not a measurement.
{"formula": "Zr5Si2As2", "space_group": "Cmce", "property": "plasma frequency and Fermi velocity", "method": {"name": "r²SCAN", "program": "The DFT code and BoltzTraP2 26.3.1", "known_error": "In our tests on 28 metals, its plasma frequencies missed the measured ones by 13% in the median and were mostly too high, most of all in the magnets Fe and FeSn, at 1.7 and 2.6 times the measured."}, "notes": ["BoltzTraP2 interpolated the bands from 1944 irreducible k-points. The sums over the Fermi surface are at 300 K, without spin–orbit coupling. The plasma frequency is Drude's, unscreened. All electrons are taken to have one mean free path λ, which isn't calculated. Correlations that make electrons heavier are left out."], "structure": {"cell": {"a": 13.641, "b": 7.129, "c": 7.066}, "sites": [["Zr", "4a", 0, 0, 0], ["Zr", "16g", 0.1345, 0.1663, 0.3338], ["Si", "8f", 0, 0.1249, 0.6242], ["As", "8d", 0.203, 0, 0]], "relaxed_in": "r²SCAN", "starting_structure": "a calculated one from the Alexandria database"}, "values": {"plasma_frequency_eV": 2.09, "rms_fermi_velocity_1e5_m_per_s": 3.26, "resistivity_times_mean_free_path_1e-16_ohm_m2": 38.9, "lowest_plasma_frequency_eV": 1.71, "highest_plasma_frequency_eV": 2.37, "resistivity_times_mean_free_path_along_best_axis_1e-16_ohm_m2": 32.0, "resistivity_times_mean_free_path_along_worst_axis_1e-16_ohm_m2": 56.1}, "ground_state": {"method": "r²SCAN", "program": "dft", "energy_above_hull_meV_per_atom": 0, "magnetic_order": "none"}, "notes_on_the_results": {"notes": ["The plasma frequency is 2.37 eV along a, 2.14 along b and 1.71 along c, with a root mean square of 2.09. On their own k-mesh, these sums have 0.30 states per eV and atom at the Fermi level.", "The resistivity times λ is 32.0 × 10⁻¹⁶ Ω m² along a, 35.7 along b and 56.1 along c, with a harmonic mean of 38.9."]}, "run_times": {"this_property": ["r²SCAN single point with band energies, 10 runs (18 atoms, 128 k-points): from 13 s (bands at 52 k-points) to 80 s (bands at 972 k-points) on 16 vCPUs (AMD EPYC), summing to 7.5 min.", "BoltzTraP2, band interpolation and Boltzmann transport, 5 runs (18 atoms): from 3 s (10 bands, 52 irreducible k-points) to 26 s (11 bands, 1,944 irreducible k-points) on 4 vCPUs (AMD EPYC), summing to 42 s.", "Together these used 2.1 vCPU-hours."]}}